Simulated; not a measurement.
{"formula": "MoFe14Al", "space_group": "Cmmm", "property": "magnetocrystalline anisotropy and orbital moments", "method": {"name": "r²SCAN with spin–orbit coupling, in the projected form, by second variation, summed by tetrahedra, without the spins' canting", "program": "dft", "known_error": "On 20 ferromagnetic metals in our tests, given their measured structures and orders, it had the measured easy direction for 16 and the anisotropy constant within a factor of two for 10, but another order can reverse its sign. r²SCAN has no unique form for spins that can tilt. On 60 random magnets with small cells, in the DFT code but with smearing, older PAW data and coarser k-meshes, the spin–orbit part in its multicollinear form, which we trust less, differed from the projected form's by a median of 21%, and had the other sign for 6."}, "notes": ["The anisotropy field is 2K/M, the magnetic hardness is √(K/μ₀M²), and the bound on the energy product is for a coercivity as large as that field.", "The anisotropy is for 0 K, and includes the dipolar energy. We haven't tested the orbital moments against measurements.", "An element's sites are numbered as they come in the structure.", "The remaining notes are on the crystal's structure and ground state.", "r²SCAN puts the magnetic metals Cr, Fe and Co too low in energy beside many of their compounds, so one that has been made can seem unstable, most of all where that element is among its competing phases.", "r²SCAN can give a metal moments that are too large, or that the real one lacks, and can choose the wrong order."], "structure": {"cell": {"a": 5.851, "b": 8.116, "c": 8.123}, "sites": [["Mo", "2a", 0, 0, 0], ["Fe", "2c", 0.5, 0, 0.5], ["Fe", "2d", 0, 0, 0.5], ["Fe", "4e", 0.25, 0.25, 0], ["Fe", "4f", 0.25, 0.25, 0.5], ["Fe", "8n", 0, 0.2535, 0.2496], ["Fe", "8o", 0.2474, 0, 0.2573], ["Al", "2b", 0.5, 0, 0]], "relaxed_in": "r²SCAN", "starting_structure": "a calculated one from the Alexandria database"}, "values": {"anisotropy_constant_MJ_per_m3": 0.37, "anisotropy_energy_meV_per_magnetic_atom": 0.032, "easy_axis": "c", "hard_axis": "a", "direction_is_clear_of_the_k_point_error": true, "anisotropy_field_T": 0.44, "magnetic_hardness_parameter": 0.33, "bound_on_the_energy_product_kJ_per_m3": 582, "spin_magnetisation_T": 2.1, "orbital_moments_μB": {"spins along c": {"Mo": 0.016, "Fe1": 0.049, "Fe2": 0.048, "Fe3": 0.053, "Fe4": 0.05, "Fe5": 0.05, "Fe6": 0.051}, "spins along b": {"Mo": 0.005, "Fe1": 0.05, "Fe2": 0.048, "Fe3": 0.05, "Fe4": 0.047, "Fe5": 0.048, "Fe6": 0.05}}}, "ground_state": {"method": "r²SCAN", "program": "dft", "energy_above_hull_meV_per_atom": 51, "magnetic_order": "ferrimagnetic"}, "notes_on_the_results": {"notes": ["Spin–orbit coupling is added to the collinear state by second variation. In r²SCAN the spin moments within atomic spheres are Mo −0.64, Fe1 2.83, Fe2 2.73, Fe3 2.39, Fe4 2.83, Fe5 2.76, Fe6 2.65, Al −0.12 μB. The magnetic atoms are taken to be those of Fe1, Fe2, Fe3, Fe4, Fe5 and Fe6.", "The easiest direction is c. Spins along b cost 0.0317 meV per magnetic atom more, and along a, the hardest, 0.0330. The barrier between the first two is K = 0.369 MJ/m³, to within about 0.063 from the k-points and how they are summed.", "In meV per magnetic atom, the energy along b less that along c is made of +0.0298 from spin–orbit coupling in second variation with smearing, +0.0109 from removing the smearing and −0.0089 from the dipolar fields between the atoms (without a sample's shape). Half the change in each element's spin–orbit energy is Mo +0.0040, Fe +0.0249, Al +0.0000. That splits what two elements cause together equally between them, and would add up to the first part if second order were exact.", "Orbital moments are means over a site's atoms, projected on orthogonalised (Löwdin) atomic orbitals, in second variation, and positive where parallel to the atom's spin.", "The dipolar part is summed over the spin density of the run without spin–orbit coupling. It leaves out each atom's field on itself, taking an atom to be all the points that lie nearest to it.", "In its projected form, r²SCAN sees the spin density only along the direction that is being tested, so a tilt of the spins away from that direction has no exchange field. Symmetry lets the spins cant when they lie along some of these directions. The projected form leaves out the energy of that canting, which can exceed the whole anisotropy, and reverse its sign.", "The finest k-mesh has 6,912 points. The directions' energies are summed on it by tetrahedra, which have no smearing but converge more slowly with the k-mesh. The density, the spin and orbital moments and the elements' shares have a Gaussian smearing of 0.1 eV. The PAW data and the cutoff, of 561 eV, are the defaults of the DFT code."]}, "run_times": {"this_property": ["r²SCAN single point (16 atoms, 256 k-points, spin-polarised): 2.2 min on 8 vCPUs (Intel Xeon).", "NumPy and SciPy, dipolar sum over the spin density: 19 s on 8 vCPUs (Intel Xeon).", "r²SCAN single point with force-theorem magnetic anisotropy, continued from the converged state, 2 runs (16 atoms, 256 k-points, spin-polarised): 28 min (2,048-point k-mesh for the non-self-consistent bands) and 46 min (6,912-point k-mesh for the non-self-consistent bands) on 8 vCPUs (Intel Xeon).", "Together these used 10 vCPU-hours."]}}